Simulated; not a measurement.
{"material": "amorphous Lu₀.₉Ga₀.₁O₁.₅ on GaN", "family": "amorphous insulators on GaN and silicon carbide", "design": {"channel": "GaN", "host": "Lu", "guest": "Ga", "share": 0.1, "nitrogen": 0}, "what": "band alignment of amorphous Lu₀.₉Ga₀.₁O₁.₅ on GaN(0001)", "method": "The line-up is the mean of 10 stacks in r²SCAN, and the insulator's edges are the median of 6 vibrating cells in dielectric-dependent PBE0. All were quenched with the learned potential PET-MAD. The channel's edges are HSE06's, with spin–orbit coupling. The code is our DFT code, but for the channel's lattice and spin–orbit shift and the permittivity, which are VASP's. The interfaces are abrupt, with no interlayer. A stack has a gap if r²SCAN gives it over 0.3 eV at its one k-point. The others are averaged in, and the barriers are unsound if they are the majority. The optical permittivity is from r²SCAN in VASP.", "check_against_measurements": {"summary": "Barriers for holes were compared with 18 photoemission values from three groups, mostly of simple oxides on GaN. A change of insulator within one group's values was 0.63 eV off, against 1.03 eV for predicting no change, but among the metal oxides alone it was hardly better than predicting no change. Barriers for electrons failed the same check (1.6 eV off, no better than no change), and oxynitrides, the interface's own dipole and the other properties are unchecked.", "properties": {"barrier for holes": {"bar": "missed, with an error in a change of 0.63 eV, where 0.5 was allowed and predicting no change gives 1.03", "least_change_taken_as_resolved": "0.65 eV"}}, "failed": {"barrier for electrons": "an error in a change of 1.63 eV, against a bar of 0.50 and 1.60 for predicting no change"}}, "known_limit": "Against 12 measured cases on GaN and SiC, ten of this method's conduction edges were within about 0.8 eV, as often high as low. MgO's was about 3 eV too low, and that of an oxide of Al and Ti 1.5 eV too high. So a change in the barrier for electrons between insulators was no better than predicting none.", "caveats": ["By our own rule, a cell is partly crystallised if its cations' strongest Bragg peak is over half a perfect crystal's. Glassy ones have 0.15 to 0.4 of it, and some lie between.", "The hybrid's gaps of these glasses can miss those of real films by about 2 eV either way. Silica's is 9.9 eV against a measured 8.9 (Afanas'ev and Stesmans, 2000), and MgO's barriers on GaN are 2.3 eV for holes and 0.1 for electrons, against a measured 1.2 and 2.8 (Supardan and colleagues, 2019)."], "percent_of_stacks_with_a_gap": 100.0, "channel_gap_ev": 3.154, "values": {"electron_barrier_ev": 0.964, "hole_barrier_ev": 1.337, "insulator_gap_ev": 5.455, "density_g_cm3": 8.901, "optical_permittivity": 3.624}, "standard_errors_of_sampling": {"electron_barrier_ev": 0.072, "hole_barrier_ev": 0.078, "insulator_gap_ev": 0.059, "density_g_cm3": 0.08, "optical_permittivity": 0.026}, "partly_crystallised_but_counted_with_the_rest": {"stacks": "2 of 10", "cells_of_the_glass": "1 of 6"}, "definitions": "The barrier for holes is the channel's valence edge less the insulator's, and that for electrons is the insulator's conduction edge less the channel's. By our own rule, the glass's valence edge passes over one filled level for every 20 anions, which in oxides usually puts it 0.2 to 0.7 eV under the highest, and with nitrogen can put it further. Its conduction edge passes over up to as many empty levels that are spread over fewer than ten atoms.", "run_times": ["r²SCAN and HSE06 on the channel's crystal in our DFT code (4 atoms): 11 s on 16 vCPUs (Intel Xeon).", "melt, quench and vibrations of the glass with PET-MAD, 6 runs (100 atoms): 2,247 to 3,230 s each on 4 vCPUs (AMD EPYC).", "r²SCAN relaxation of the glass in our DFT code, 6 runs (100 atoms): 243 to 832 s each on 16 vCPUs (AMD EPYC, Intel Xeon).", "levels of the glass in our DFT code, once with HSE06 and twice with dielectric-dependent PBE0, 6 runs (100 atoms): 797 to 1,416 s each on 16 vCPUs (Intel Xeon).", "melt and quench of the insulator on the channel with PET-MAD, 10 runs (282 atoms): 1,160 to 3,391 s each on 16 vCPUs (AMD EPYC).", "r²SCAN relaxation of the stack in our DFT code, 10 runs (372 atoms): 436 to 831 s each on 16 vCPUs (Intel Xeon)."]}